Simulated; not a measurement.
{"reaction": "[BiF₃(H₂O)₄] + F⁻ ⇌ [BiF₄(H₂O)]⁻ + 3 H₂O", "what": "Binding of F⁻, to give Bi(III) with 4 × fluoride, at a net charge of −1", "ligand": {"name": "fluoride", "as_a_neutral_molecule": "HF", "SMILES_without_its_movable_protons,_and_with_its_donors_numbered": "[F-:1]"}, "about": "An equilibrium in water at 25 °C and infinite dilution, of the sort that decides what wet etches, cleans and polishes dissolve and keep in solution. A complex here has one central atom, and is given in its lowest form found, with whatever number of bound waters that has. Ions and ligands are crossed to fill series, so many of these species would really precipitate, polymerise or react further, or form too slowly to be seen, and none of that is considered.", "series": ["Binding of F⁻, to give M(III) with 4 × fluoride, at a net charge of −1", "Binding of L, with a charge of −1, to give Bi(III) with 4 × L, at a net charge of −1", "Binding of F⁻, to give Bi(III) with n × fluoride, at a net charge of +3 − n"], "method": {"solvent": "There are two models of the water, both inside a continuum. The fuller one gives each solute 12 explicit outer waters, beyond any that are bound to its centre. The other has no outer waters. The continuum has no hydrogen bonds, and hydrates small or highly charged ions too weakly, so without outer waters a reaction that neutralises charge is often too favourable by many powers of ten.", "structures": "The learned potential OrbMol-v2, with a cheap continuum and corrections from DFT, searched the number of bound waters, the donors, the protons' places, the shape and the conformation. The lowest forms were then relaxed in B3LYP-D4 by PySCF, in C-PCM water with SMD's radii, with def2-SVP on H to F, def2-TZVP on heavier atoms (less the main groups' f functions), and diffuse functions on N, chalcogens and halogens. They were ranked by their free energy in ωB97M-V, the main method, less 8 kJ/mol for each bound water, which is our estimate of its gain from outer waters. The lowest was given outer waters, as were any close second and any likely form with one or two more bound waters, which may last only among outer ones. The lowest of those was then taken, by that method and the potential's vibrations, or by DFT's own where those were in doubt. It's used in every method. The model with no outer waters uses the form from which that cluster was begun, which needn't be its own lowest. Except under its clusters, a species is described below as it is with no outer waters.", "outer_waters": "The learned potential searched about 250 arrangements of the outer waters on that form, and B3LYP-D4 relaxed the whole of the likeliest cluster in which the solute keeps its protons and ligands. Its vibrations are from one-sided differences of DFT's forces, less the potential's estimate of their anharmonic error. A solute X has the chemical potential of X(H₂O)₁₂, less that of (H₂O)₁₂ at a twelfth of the liquid's concentration. One minimum so stands for the liquid's many arrangements. Bound waters may come off as it relaxes, which leaves more than 12 outer ones, and those further ones are subtracted at water's own chemical potential. The solute's conformation isn't searched again among the waters, so it may keep an inner hydrogen bond that they would really open. A free ligand, or an ion with only water's ligands, usually has the mean of two or three independent searches. Any CCSD(T) value with outer waters is ωB97M-V's, plus what CCSD(T) changes in the reaction without them, in which each proton is for this counted as H₃O⁺ less H₂O. There is none if a species has another form among the waters.", "free_energies": "All methods share the terms for nuclear motion: a rigid rotor with B3LYP-D4's unscaled harmonic vibrations, from differences of its forces, with Grimme's free-rotor entropy for modes under about 100 cm⁻¹. Small imaginary wavenumbers, which waters' nearly free turns often give, count as real. The terms include the spin's multiplicity and the symmetry number, which for a complex and its clusters is that of its donors on the nearest ideal polyhedron, halved if it's chiral and its ligand isn't. A linear complex has the whole molecule's, if that is larger. Other forms, conformers and orbital degeneracy aren't counted. Solutes are at 1 mol/L, and water is the pure liquid.", "energies": "Final energies are single points by PySCF, in the def2-TZVPD basis with density fitting, in SMD's continuum of water at 25 °C, with SMD18's radii for Br and I and at least 2 Å for each metal. Elements past Kr have def2's scalar-relativistic core potentials, and there is no other relativity, no spin–orbit coupling and no counterpoise correction. The second continuum is C-PCM, with 1.2 times the van der Waals radii (1.32 Å for H, and at least 2.4 Å for metals) and no surface tensions. The values in a vacuum are on the same structures. There most ions with two or more negative charges don't bind their last electrons, which only the basis holds in. CCSD(T) is a composite estimate of its basis limit in a vacuum, with ωB97M-V's solvation energy added: Hartree–Fock in quadruple zeta, MP2's correlation extrapolated from triple and quadruple zeta (both by PySCF), and Psi4's DLPNO-CCSD(T) less its local MP2 in triple zeta, with its normal cut-offs, but for a tight one on pairs and looser ones on triples. The bases are jun-cc-pV(n+d)Z for H, B to F and Al to Cl, cc-pwCVnZ for the d block, and aug-cc-pwCVnZ less its highest diffuse shell for the heavier p block, with core potentials from Cu on. The d block's outer cores and the heavier p block's d shells are correlated, and other cores are frozen. On 14 small reactions of ours, the local approximation was 0.014 eV (0.6% of their mean size) from canonical CCSD(T) on average, and at most 0.04 eV (3%), and bound every complex a little too weakly.", "water": "With outer waters, a water molecule's chemical potential is the step from (H₂O)₁₂ to (H₂O)₁₃, by the means of about 16 searches of each. Without them, it's that of one molecule in the continuum, at 55.34 mol/L.", "properties": "Charges, spins and Wiberg's bond orders are of ωB97M-V's orbitals in SMD, in intrinsic atomic orbitals that are built on the free atoms' Hartree–Fock orbitals. The frontier levels are that calculation's too, where the lowest empty one is often a diffuse state, and the dipole is about the centre of mass.", "tests": "Of 464 species that were searched again with twice the starts, 13 came out over 14 kJ/mol lower with outer waters, which is 2.5 powers of ten in a constant, and 13 as much higher. The largest fall was 25 kJ/mol. Of 925 searches of outer waters on ions that had several, 1 ended over 25 kJ/mol above their middle one, or the lower of two. Such a stray is left out, but wouldn't be noticed in a complex with a ligand, which nearly always has only one. In 189 reactions with no outer waters, ωB97M-V/def2-QZVPPD was 2.9 kJ/mol from the main method on average (4.2% of their free energies' mean size). In 189 reactions with no outer waters, ωB97M-V by Psi4 was 0.9 kJ/mol from the main method on average (1.3% of their free energies' mean size).", "runs": "The runs below include those on rival forms, whose warnings needn't apply to the forms that are used."}, "results": [{"model": "with 12 outer waters", "equation": "[BiF₃(H₂O)₄] + F⁻ ⇌ [BiF₄(H₂O)]⁻ + 3 H₂O", "known_error": "Against 553 binding constants that were measured, or follow from measured constants, ωB97M-V's values with 12 outer waters were 2.5 powers of ten off on average (50% of their mean size), with a mean error of +1.8. The other methods' average misses were: PBE0-D3(BJ) 3.3, r²SCAN-D4 2.9, CCSD(T) 2.5 (on 131). Between like-charged cases that differ only in the ion or the ligand, the 2741 changes were off by 67% of their measured mean size, and 92% of the 1754 of a power of ten or more had the right sign. Within one oxidation state, the 2708 changes were off by 67% of their measured mean size, and 92% of the 1736 of a power of ten or more had the right sign. The check of ωB97M-V, whose marks were 2 powers of ten, 50% and 85%, was missed. For the 270 with a ligand that we class, like this one, as binding by one donor, the mean error was +0.3, with a standard deviation of 1.9. For the 16 with this case's charges, the mean error was −0.1, with a standard deviation of 2.0. For the 3 with this ion, the mean error was +3.4. For the 44 with this ligand, the mean error was +0.1, with a standard deviation of 1.5.", "scatter": "Independent searches of one solute's outer waters scatter by about 6 kJ/mol, which here is a standard deviation of about 1.5 in the value.", "log₁₀ K of binding": {"ωB97M-V": 1.2, "PBE0-D3(BJ)": 1.1, "r²SCAN-D4": 0.7}, "agreement": "The 3 methods agree in sign, and span 0.5, or 42% of ωB97M-V's value. They share the structures and the model of the water, whose errors aren't in that spread."}, {"model": "with no outer waters", "equation": "[BiF₃(H₂O)₂] + F⁻ ⇌ [BiF₄(H₂O)]⁻ + H₂O", "known_error": "Against 553 binding constants that were measured, or follow from measured constants, ωB97M-V's values with no outer waters were 9.3 powers of ten off on average (185% of their mean size), with a mean error of +9.3. The other methods' average misses were: PBE0-D3(BJ) 10.0, r²SCAN-D4 10.1, LC-ωPBE-D3(BJ) 10.4, CCSD(T) 9.1 (on 188). Between like-charged cases that differ only in the ion or the ligand, the 2741 changes were off by 121% of their measured mean size, and 93% of the 1754 of a power of ten or more had the right sign. Within one oxidation state, the 2708 changes were off by 120% of their measured mean size, and 93% of the 1736 of a power of ten or more had the right sign. The check of ωB97M-V, whose marks were 2 powers of ten, 50% and 85%, was missed. For the 270 with a ligand that we class, like this one, as binding by one donor, the mean error was +6.9, with a standard deviation of 5.1. For the 16 with this case's charges, the mean error was +8.7, with a standard deviation of 4.2. For the 3 with this ion, the mean error was +9.9. For the 44 with this ligand, the mean error was +14.4, with a standard deviation of 3.7.", "log₁₀ K of binding": {"ωB97M-V": 12.2, "PBE0-D3(BJ)": 12.2, "r²SCAN-D4": 13.3, "LC-ωPBE-D3(BJ)": 11.7, "CCSD(T)": 12.9}, "agreement": "The 5 methods agree in sign, and span 1.6, or 13% of ωB97M-V's value. They share the structures and the model of the water, whose errors aren't in that spread.", "in_another_continuum": {"ωB97M-V in C-PCM": 14.2}}], "free_energy's_parts_kJ_per_mol": {"ωB97M-V energy in a vacuum": -219.6, "ωB97M-V SMD solvation": 152.2, "B3LYP-D4 nuclear motion, with spin and symmetry": -2.4, "total with no outer waters": -69.8, "ωB97M-V change to the model with outer waters": 62.9, "total with 12 outer waters": -7.0}, "species": [{"species": "[BiF₃(H₂O)₂]", "spin": "singlet", "coordination_number": 5, "shape": "distorted square pyramidal", "opposite_each_other": ["F and H₂O", "F and H₂O"], "bonds_to_the_centre": [{"donor": "F", "B3LYP-D4_lengths_Å": [2.105, 2.143, 2.145], "ωB97M-V_bond_orders": [0.52, 0.47, 0.47]}, {"donor": "H₂O", "B3LYP-D4_lengths_Å": [2.624, 2.628], "ωB97M-V_bond_orders": [0.17, 0.17]}], "ωB97M-V_charges_e": {"Bi": 1.9, "F, on average": -0.7, "H₂O, on average": 0.1}, "most_positive_proton": {"on": "O", "ωB97M-V_charge_e": 0.427, "B3LYP-D4_bond_length_Å": 0.972}, "ωB97M-V_levels_eV": {"highest filled": -10.998, "lowest empty": 0.821}, "ωB97M-V_dipole_D": 11.6, "ωB97M-V_SMD_solvation_energy_kJ_per_mol": -170.5, "CCSD_T1_diagnostic": 0.0156, "B3LYP-D4_zero_point_energy_kJ_per_mol": 134.4, "symmetry_number": 1, "searched": {"relaxations by the learned potential": 352, "constitutions ranked by DFT": 20, "forms that DFT began to relax": 10}, "other_forms": [{"form": "[BiF₃(H₂O)]", "spin": "singlet", "shape": "seesaw", "donors": {"F": 3, "H₂O": 1}, "free_energy_above_it_with_no_outer_waters_kJ_per_mol": {"ωB97M-V": -1.8, "PBE0-D3(BJ)": -2.5, "r²SCAN-D4": 0.2, "LC-ωPBE-D3(BJ)": -4.6}}, {"form": "[BiF₃]", "spin": "singlet", "shape": "trigonal pyramidal", "donors": {"F": 3}, "free_energy_above_it_with_no_outer_waters_kJ_per_mol": {"ωB97M-V": 0.2, "PBE0-D3(BJ)": -1.2, "r²SCAN-D4": 5.0, "LC-ωPBE-D3(BJ)": -5.5}}], "forms_compared_with_outer_waters": {"about": "Each is from its own search, and as DFT left it. Their free energies are by ωB97M-V and the learned potential's vibrations, and are unsure by about 10 kJ/mol. ", "forms": [{"form": "[BiF₃(H₂O)₄]", "spin": "singlet", "shape": "capped trigonal prismatic", "donors": {"F": 3, "H₂O": 4}, "free_energy_kJ_per_mol": 0}, {"form": "[BiF₃(H₂O)₃]", "spin": "singlet", "shape": "octahedral", "donors": {"F": 3, "H₂O": 3}, "free_energy_kJ_per_mol": 10}, {"form": "[BiF₃(H₂O)₂]", "spin": "singlet", "shape": "square pyramidal", "donors": {"F": 3, "H₂O": 2}, "free_energy_kJ_per_mol": 13}]}, "its_clusters_with_outer_waters": [{"its_form_in_this_cluster": {"form": "[BiF₃(H₂O)₄]", "spin": "singlet", "shape": "capped trigonal prismatic", "donors": {"F": 3, "H₂O": 4}}, "hydrogen_bonds_given_to_the_outer_waters": 8, "hydrogen_bonds_taken_from_them": 8, "ωB97M-V_charge_on_them_e": 0.01, "B3LYP-D4_bonds_to_the_centre_Å": {"F": [2.229, 2.25, 2.25], "H₂O": [2.562, 2.598, 2.67, 2.671]}, "ωB97M-V_chemical_potential_less_that_with_no_outer_waters_kJ_per_mol": -7.4}]}, {"species": "F⁻", "spin": "singlet", "ωB97M-V_most_negative_donor's_charge_e": -1.0, "ωB97M-V_levels_eV": {"highest filled": -10.196, "lowest empty": 3.901}, "ωB97M-V_dipole_D": 0.0, "ωB97M-V_SMD_solvation_energy_kJ_per_mol": -358.7, "CCSD_T1_diagnostic": 0.0207, "B3LYP-D4_zero_point_energy_kJ_per_mol": 0.0, "symmetry_number": 1, "its_clusters_with_outer_waters": [{"hydrogen_bonds_given_to_the_outer_waters": 0, "hydrogen_bonds_taken_from_them": 5, "ωB97M-V_charge_on_them_e": -0.36, "ωB97M-V_chemical_potential_less_that_with_no_outer_waters_kJ_per_mol": -73.5}, {"hydrogen_bonds_given_to_the_outer_waters": 0, "hydrogen_bonds_taken_from_them": 4, "ωB97M-V_charge_on_them_e": -0.35, "ωB97M-V_chemical_potential_less_that_with_no_outer_waters_kJ_per_mol": -68.4}, {"hydrogen_bonds_given_to_the_outer_waters": 0, "hydrogen_bonds_taken_from_them": 4, "ωB97M-V_charge_on_them_e": -0.33, "ωB97M-V_chemical_potential_less_that_with_no_outer_waters_kJ_per_mol": -70.5}]}, {"species": "[BiF₄(H₂O)]⁻", "spin": "singlet", "coordination_number": 5, "shape": "distorted square pyramidal", "opposite_each_other": ["F and F", "F and H₂O"], "bonds_to_the_centre": [{"donor": "F", "B3LYP-D4_lengths_Å": [2.12, 2.157, 2.236, 2.239], "ωB97M-V_bond_orders": [0.49, 0.45, 0.38, 0.38]}, {"donor": "H₂O", "B3LYP-D4_lengths_Å": [2.684], "ωB97M-V_bond_orders": [0.15]}], "ωB97M-V_charges_e": {"Bi": 1.86, "F, on average": -0.74, "H₂O": 0.09}, "most_positive_proton": {"on": "O", "ωB97M-V_charge_e": 0.423, "B3LYP-D4_bond_length_Å": 0.971}, "ωB97M-V_levels_eV": {"highest filled": -10.223, "lowest empty": 1.01}, "ωB97M-V_dipole_D": 12.19, "ωB97M-V_SMD_solvation_energy_kJ_per_mol": -346.2, "CCSD_T1_diagnostic": 0.0166, "B3LYP-D4_zero_point_energy_kJ_per_mol": 73.9, "symmetry_number": 1, "searched": {"relaxations by the learned potential": 352, "constitutions ranked by DFT": 12, "forms that DFT began to relax": 16}, "other_forms": [{"form": "[BiF₄]⁻", "spin": "singlet", "shape": "seesaw", "donors": {"F": 4}, "free_energy_above_it_with_no_outer_waters_kJ_per_mol": {"ωB97M-V": -6.3, "PBE0-D3(BJ)": -7.0, "r²SCAN-D4": -4.3, "LC-ωPBE-D3(BJ)": -9.2}}], "B3LYP-D4_harmonic_wavenumbers_cm⁻¹": "22i 34 71 79 102 159 161 168 191 300 313 364 394 406 448 1570 3750 3829", "B3LYP-D4_atoms_Å": "Bi 0.000 0.000 0.000; F 1.266 0.621 1.584; F -1.542 1.156 1.133; F 1.911 -0.789 -0.858; F 0.474 1.860 -0.984; O -0.174 -2.000 1.782; H -0.923 -2.582 1.571; H -0.368 -1.661 2.672", "forms_compared_with_outer_waters": {"about": "Each is from its own search, and as DFT left it. Their free energies are by ωB97M-V and the learned potential's vibrations, and are unsure by about 10 kJ/mol. ", "forms": [{"form": "[BiF₄(H₂O)]⁻", "spin": "singlet", "shape": "square pyramidal", "donors": {"F": 4, "H₂O": 1}, "free_energy_kJ_per_mol": 0}, {"form": "[BiF₄]⁻", "spin": "singlet", "shape": "seesaw", "donors": {"F": 4}, "free_energy_kJ_per_mol": 8}, {"form": "[BiF₄(H₂O)₃]⁻", "spin": "singlet", "shape": "capped trigonal prismatic", "donors": {"F": 4, "H₂O": 3}, "free_energy_kJ_per_mol": 11}]}, "its_clusters_with_outer_waters": [{"hydrogen_bonds_given_to_the_outer_waters": 2, "hydrogen_bonds_taken_from_them": 7, "ωB97M-V_charge_on_them_e": -0.25, "B3LYP-D4_bonds_to_the_centre_Å": {"F": [2.116, 2.221, 2.246, 2.303], "H₂O": [2.447]}, "ωB97M-V_chemical_potential_less_that_with_no_outer_waters_kJ_per_mol": -24.4}], "the_first_cluster's_B3LYP-D4_atoms_Å": "Bi 0.000 0.000 0.000; F 1.323 1.204 1.130; F -1.496 1.516 0.631; F 1.938 -1.237 -0.126; F 0.633 1.448 -1.597; O -0.388 -0.888 2.247; H -1.332 -1.149 2.437; H -0.139 -0.263 2.987; O 0.947 3.219 3.788; H 1.852 3.028 3.481; H 0.443 3.462 2.969; O 3.038 1.621 -2.759; H 2.135 1.574 -2.367; H 3.300 2.549 -2.662; O -2.106 -0.201 5.373; H -1.979 -0.780 6.140; H -1.197 0.082 5.108; O 4.212 -0.017 -0.840; H 3.880 0.588 -1.543; H 3.399 -0.481 -0.527; O -2.898 -1.423 3.052; H -2.705 -1.049 3.950; H -3.075 -2.364 3.201; O -0.544 3.840 1.560; H -0.963 2.987 1.295; H 0.054 4.025 0.801; O 1.074 3.991 -0.723; H 0.894 3.090 -1.074; H 0.744 4.595 -1.405; O 5.484 1.481 1.033; H 5.032 0.909 0.355; H 6.184 0.924 1.404; O 3.341 1.830 2.735; H 4.165 1.766 2.196; H 2.628 1.580 2.106; O 2.873 -0.440 4.254; H 2.683 -1.121 3.567; H 3.161 0.353 3.740; O 0.317 0.602 4.361; H 0.480 1.561 4.172; H 1.219 0.205 4.462; O 2.046 -2.323 2.340; H 1.111 -2.065 2.475; H 2.202 -1.991 1.427"}], "run_times": ["a search by a learned potential (OrbMol-v2, with a cheap continuum), with single points by B3LYP-D4 in C-PCM water in PySCF, 3 runs (3 to 16 atoms): 18 to 154 s each on 8 vCPUs (AMD EPYC, Intel Xeon).", "relaxation of the likeliest forms by B3LYP-D4 in C-PCM water, in PySCF, 3 runs (16 to 19 atoms): 164 to 381 s each on 8 vCPUs (AMD EPYC, Intel Xeon).", "a search by a learned potential (OrbMol-v2, with a cheap continuum), with single points and forces by B3LYP-D4 in C-PCM water in PySCF, 2 runs (17 to 19 atoms): 221 to 313 s each on 8 vCPUs (AMD EPYC).", "relaxation of the likeliest forms by B3LYP-D4 in C-PCM water, in PySCF, 2 runs (3 to 8 atoms): 17 to 181 s each on 4 vCPUs (AMD EPYC).", "vibrations by B3LYP-D4 in C-PCM water, in PySCF, 6 runs (3 to 10 atoms): 5 to 213 s each on 4 vCPUs (AMD EPYC).", "def2-TZVPD single points in PySCF, in four functionals in SMD water, and in ωB97M-V also in C-PCM and a vacuum, 10 runs (1 to 13 atoms): 8 to 201 s each on 4 vCPUs (AMD EPYC, Intel Xeon).", "a search for forms with more bound waters by a learned potential (OrbMol-v2, with a cheap continuum), with single points by B3LYP-D4 in C-PCM water in PySCF, 2 runs (14 to 16 atoms): 68 to 72 s each on 8 vCPUs (AMD EPYC).", "a search of outer waters by a learned potential (OrbMol-v2, with a cheap continuum), 9 runs (37 to 52 atoms): 409 to 926 s each on 32 vCPUs (AMD EPYC, Intel Xeon).", "relaxation with outer waters by B3LYP-D4 in C-PCM water, in PySCF, 9 runs (37 to 52 atoms): 219 to 713 s each on 16 vCPUs (AMD EPYC, Intel Xeon).", "def2-TZVPD single points in PySCF, in three functionals in SMD water, 6 runs (41 to 52 atoms): 481 to 998 s each on 16 vCPUs (AMD EPYC, Intel Xeon).", "vibrations with outer waters by B3LYP-D4 in C-PCM water, in PySCF, 6 runs (37 to 52 atoms): 590 to 1,693 s each on 32 vCPUs (AMD EPYC).", "single point by B3LYP-D4 in C-PCM water, in PySCF (1 atoms): 10 s on 4 vCPUs (AMD EPYC).", "def2-TZVPD single points in PySCF, in three functionals in SMD water, 3 runs (37 atoms): 510 to 528 s each on 8 vCPUs (AMD EPYC)."]}